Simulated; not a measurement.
{"material": "amorphous Ta₈₅Si₁₅ oxide", "family": "optical oxide films and glasses", "design": {"base": "Ta", "second": "Si", "second_percent": 15, "third": null, "third_percent": 0, "fourth": null, "fourth_percent": 0}, "nominal_atomic_percent": {"O": 70.8, "Si": 4.38, "Ta": 24.82}, "method": "One cell of this glass, which learned potentials quenched from the melt and DFT then relaxed. One cell's values scatter about the glass's. Springs kept the hot anions from pairing. So fast a quench leaves more disorder than a real glass has, and the composition may really crystallise or unmix. VASP then calculated the cells in r²SCAN+rVV10 at one k-point, without spin. A cell counts as relaxed if no force is over 0.15 eV/Å. A learned potential proposes how the ions follow a strain or a field, and directions in which it slides are pinned. That can leave one cell's modulus a fifth too high. The moduli are Voigt's averages, an upper bound. Neighbours are counted within 1.32 times the cation's usual distance to its three nearest anions, and their means are over the cations. The mean bond length averages each kind of bond's median. The formation energy is from the elements' crystals and molecules, whose runs had their own cutoff and k-meshes, with no correction. The electrons' responses are plain r²SCAN's. The spectrum is of independent electrons on a finer mesh, with the empty bands raised by HSE06's shift. Tauc's line is fitted where α is 30,000 to 200,000 per cm, and no gap is given where it ends well below the cells' lowest transitions. The index is at 633 nm, from ε∞ in a finite field, with that spectrum's dispersion.", "check_against_measurements": {"summary": "Against measurements on dense films and bulk glasses of oxides and oxynitrides, this method's mean error, and its root-mean-square error in a change, were: density 1% low and 5% (45 cases); Young's modulus 18% low and 21% (29 cases); index 1% high and 3% (34 cases); dielectric constant κ 3% low and 37% (76 cases); Tauc gap 13% low and 23% (31 cases, and 1 with no value). Over amorphous materials of all sorts, they were 1% high and 2% for 50 bond lengths, and 1% high and 13% for 53 coordination numbers. No formation energy or thermal conductivity was compared.", "properties": {"density": {"bar": "met", "least_change_taken_as_resolved": "12%"}, "Young's modulus": {"bar": "missed, with an error in a change of 21% (23% among films), against a bar of 11% and 64% for predicting no change", "least_change_taken_as_resolved": "26%"}, "refractive index": {"bar": "missed, with an error in a change of 4.1% among films, against a bar of 3.5% and 19% for predicting no change", "least_change_taken_as_resolved": "7%"}, "dielectric constant κ": {"bar": "missed, with an error in a change of 37% (45% among films), against a bar of 15% and 90% for predicting no change", "least_change_taken_as_resolved": "57%"}, "Tauc gap": {"bar": "missed, with an error in a change of 23%, against a bar of 9% and 39% for predicting no change", "least_change_taken_as_resolved": "26%"}, "mean bond length": {"bar": "missed, with an error in a change of 2.7% among films, against a bar of 2% and 22% for predicting no change", "least_change_taken_as_resolved": "4%"}, "mean coordination number": {"bar": "missed, with an error in a change of 13% (15% among films), against a bar of 10% and 69% for predicting no change", "least_change_taken_as_resolved": "17%"}}}, "atoms_in_the_cell": {"O": 73, "Si": 4, "Ta": 26}, "density_g_per_cm3": 6.794, "youngs_modulus_gpa": 78.708, "mean_coordination": 5.233, "mean_bond_length_angstrom": 1.905, "formation_energy_ev_per_atom": -3.013, "static_dielectric_constant": 16.709, "refractive_index": 2.027, "tauc_gap_ev": 4.704, "bulk_modulus_gpa": 63.83, "shear_modulus_gpa": 30.401, "electronic_dielectric_constant": 3.949, "hse06_gap_between_levels_at_gamma_ev": 4.772, "failures": [], "structure_from_the_learned_potential": {"cubic_cell_side_angstrom": 11.388, "positions_angstrom": {"O": [[7.957, 6.744, 6.219], [8.738, 9.02, 11.004], [8.919, 4.991, 4.382], [11.061, 5.285, 6.139], [8.704, 8.009, 2.188], [8.431, 3.636, 2.1], [6.457, 9.179, 7.02], [5.689, 2.374, 3.663], [10.508, 7.745, 6.624], [10.392, 10.042, 7.789], [9.542, 3.496, 10.742], [1.111, 8.758, 3.083], [4.044, 3.971, 9.083], [2.159, 5.262, 7.538], [4.648, 4.76, 3.223], [1.926, 3.673, 5.137], [11.348, 10.11, 10.381], [0.034, 3.894, 8.821], [1.698, 2.805, 10.617], [6.767, 3.363, 10.282], [3.402, 7.0, 2.363], [0.648, 5.701, 1.052], [8.861, 0.651, 0.711], [1.922, 0.378, 6.104], [11.035, 7.493, 9.638], [11.135, 8.029, 0.87], [5.971, 4.364, 1.202], [5.808, 7.666, 1.066], [1.973, 7.638, 6.087], [8.027, 0.16, 7.007], [10.212, 7.505, 4.056], [6.77, 9.239, 4.114], [9.653, 1.451, 2.98], [0.678, 0.831, 4.023], [9.045, 9.664, 5.51], [3.505, 7.83, 8.532], [0.177, 9.966, 5.412], [10.716, 0.869, 6.418], [4.35, 6.27, 11.106], [0.797, 3.198, 1.965], [3.801, 8.679, 4.688], [10.912, 3.283, 4.288], [5.244, 7.081, 6.448], [6.394, 0.149, 10.515], [8.538, 8.078, 8.503], [9.153, 2.478, 8.295], [5.977, 7.877, 9.391], [6.275, 0.309, 5.175], [8.901, 10.96, 9.492], [3.721, 10.143, 7.134], [6.966, 10.052, 1.417], [1.797, 0.052, 8.862], [3.042, 2.329, 3.005], [4.362, 1.607, 6.348], [6.12, 6.728, 3.319], [8.105, 5.831, 0.103], [2.595, 0.213, 0.01], [3.395, 4.335, 1.172], [10.147, 10.38, 2.368], [10.905, 1.411, 9.555], [5.794, 4.239, 5.57], [2.348, 8.053, 10.992], [6.42, 2.641, 7.493], [7.964, 2.448, 5.119], [0.05, 0.773, 0.894], [4.844, 1.647, 0.859], [3.428, 5.988, 5.028], [4.472, 9.772, 10.848], [1.167, 6.207, 4.029], [4.245, 0.983, 9.186], [1.751, 5.378, 10.299], [2.228, 2.388, 7.817], [6.612, 5.516, 8.307]], "Si": [[10.27, 2.952, 9.417], [10.122, 0.529, 1.771], [0.477, 0.165, 5.499], [10.406, 9.286, 6.318]], "Ta": [[2.419, 7.636, 3.828], [2.014, 3.881, 8.836], [6.965, 8.43, 2.412], [10.624, 8.589, 2.529], [7.234, 10.197, 5.701], [6.938, 7.387, 7.803], [4.913, 6.006, 1.547], [0.864, 7.008, 11.011], [9.508, 0.645, 7.917], [9.651, 6.375, 5.432], [5.255, 5.798, 4.821], [1.516, 5.408, 5.758], [4.276, 7.977, 10.246], [7.923, 4.126, 0.322], [4.655, 2.957, 2.261], [9.092, 3.126, 3.807], [3.644, 8.343, 6.634], [4.433, 0.314, 10.883], [7.864, 10.743, 11.24], [6.032, 2.171, 5.604], [1.661, 4.155, 0.584], [3.126, 0.626, 7.522], [0.892, 0.327, 10.521], [5.876, 3.864, 8.761], [9.888, 9.03, 9.52], [1.228, 2.605, 3.708]]}}, "structure_relaxed_by_dft": {"cubic_cell_side_angstrom": 11.352, "positions_angstrom": {"O": [[7.924, 6.726, 6.193], [8.719, 9.016, 10.96], [8.862, 4.968, 4.376], [11.019, 5.234, 6.137], [8.649, 8.008, 2.14], [8.455, 3.626, 2.1], [6.333, 9.129, 6.982], [5.742, 2.367, 3.658], [10.5, 7.714, 6.593], [10.378, 10.042, 7.757], [9.501, 3.548, 10.694], [1.101, 8.738, 3.071], [4.039, 3.928, 9.07], [2.177, 5.28, 7.532], [4.638, 4.722, 3.247], [1.944, 3.645, 5.146], [11.314, 10.116, 10.36], [0.04, 3.926, 8.792], [1.672, 2.759, 10.578], [6.751, 3.327, 10.294], [3.349, 6.911, 2.362], [0.624, 5.658, 1.023], [8.809, 0.706, 0.692], [1.899, 0.466, 6.012], [11.047, 7.487, 9.575], [11.117, 7.991, 0.845], [5.962, 4.3, 1.244], [5.638, 7.705, 1.032], [1.972, 7.624, 6.081], [7.963, 0.145, 6.989], [10.166, 7.447, 4.004], [6.754, 9.202, 4.065], [9.579, 1.413, 3.006], [0.63, 0.785, 3.928], [8.997, 9.616, 5.502], [3.598, 7.823, 8.554], [0.181, 9.922, 5.379], [10.646, 0.865, 6.34], [4.393, 6.146, 11.049], [0.81, 3.186, 2.002], [3.844, 8.605, 4.683], [10.894, 3.247, 4.31], [5.235, 7.0, 6.471], [6.383, 0.196, 10.401], [8.525, 8.1, 8.43], [9.117, 2.52, 8.227], [6.042, 7.857, 9.43], [6.228, 0.291, 5.126], [8.879, 10.94, 9.439], [3.636, 10.125, 7.094], [6.908, 10.054, 1.366], [1.743, 0.104, 8.804], [3.065, 2.29, 3.03], [4.353, 1.612, 6.33], [6.092, 6.694, 3.249], [7.987, 5.864, 0.154], [2.592, 0.217, 11.347], [3.392, 4.297, 1.198], [10.108, 10.348, 2.304], [10.835, 1.439, 9.515], [5.768, 4.21, 5.588], [2.41, 7.996, 11.001], [6.421, 2.598, 7.505], [7.972, 2.423, 5.174], [0.032, 0.833, 0.893], [4.853, 1.615, 0.872], [3.422, 5.96, 5.034], [4.493, 9.751, 10.851], [1.145, 6.196, 4.044], [4.207, 0.965, 9.134], [1.81, 5.35, 10.286], [2.209, 2.413, 7.755], [6.62, 5.491, 8.305]], "Si": [[10.221, 2.986, 9.367], [10.063, 0.548, 1.758], [0.457, 0.163, 5.431], [10.371, 9.26, 6.297]], "Ta": [[2.411, 7.624, 3.84], [2.023, 3.886, 8.811], [6.901, 8.426, 2.355], [10.575, 8.554, 2.497], [7.176, 10.154, 5.686], [6.91, 7.358, 7.788], [4.874, 5.953, 1.563], [0.895, 6.98, 10.958], [9.467, 0.672, 7.863], [9.624, 6.347, 5.421], [5.257, 5.777, 4.813], [1.513, 5.379, 5.755], [4.353, 7.924, 10.309], [7.89, 4.14, 0.354], [4.68, 2.922, 2.268], [9.079, 3.106, 3.832], [3.647, 8.303, 6.654], [4.44, 0.308, 10.841], [7.836, 10.748, 11.167], [6.04, 2.161, 5.618], [1.652, 4.115, 0.593], [3.089, 0.647, 7.479], [0.886, 0.385, 10.494], [5.876, 3.838, 8.765], [9.882, 9.022, 9.483], [1.258, 2.557, 3.724]]}}, "run_times": ["melt and quench on the learned potential PET-MAD-S 1.6 (with VASP's single points, to correct its pressure), 4 runs (96 to 103 atoms): 3,853 to 10,760 s each on 4 vCPUs (AMD EPYC, Intel Xeon).", "r²SCAN+rVV10 relaxation in VASP, 6 runs (96 to 103 atoms): 475 to 3,033 s each on 16 vCPUs (AMD EPYC, Intel Xeon).", "r²SCAN response to a field in VASP, 4 runs (96 to 103 atoms): 1,124 to 2,516 s each on 16 vCPUs (AMD EPYC).", "r²SCAN+rVV10 force constants in VASP, 4 runs (96 to 103 atoms): 420 to 982 s each on 16 vCPUs (AMD EPYC, Intel Xeon).", "r²SCAN+rVV10 elastic constants in VASP, 6 runs (96 to 103 atoms): 878 to 1,372 s each on 16 vCPUs (AMD EPYC, Intel Xeon).", "HSE06 levels in VASP, 4 runs (96 to 103 atoms): 167 to 208 s each on 16 vCPUs (AMD EPYC, Intel Xeon).", "r²SCAN optical spectrum in VASP, 4 runs (96 to 103 atoms): 701 to 1,066 s each on 16 vCPUs (AMD EPYC).", "melt and quench on the learned potential PET-MAD-S 1.6, 2 runs (99 atoms): 7,915 to 9,658 s each on 4 vCPUs (AMD EPYC)."]}